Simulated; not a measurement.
{"formula": "BaCaCuAl", "space_group": "R3m", "property": "Bader charges", "method": {"name": "r²SCAN+rVV10, with Bader's analysis of the density", "program": "our DFT code", "known_error": "In our tests on over 100 crystals, our DFT code's and VASP's mean charges of an element differed by 0.01 e in the median, and by about 0.3 e at most, in perchlorates, where our DFT code's match a calculation with all the electrons."}, "notes": ["A Bader charge is not an oxidation state: in a salt it's usually smaller, and in an alloy it also counts how the atoms share the space.", "Our own script averages the atoms' charges, and gives any maximum of the density on a bond between two like atoms of a non-metal or metalloid to those atoms."], "caution": "Some of these results are doubtful; see the notes after them.", "values": {"mean_charges_e": null}, "structure": {"cell": {"a": 4.349, "c": 23.968}, "sites": [["Ba", "3a", 0, 0, 0], ["Ca", "3a", 0, 0, 0.1774], ["Cu", "3a", 0, 0, 0.4342], ["Al", "3a", 0, 0, 0.7651]], "relaxed_in": "r²SCAN+rVV10", "starting_structure": "a calculated one from the Alexandria database"}, "ground_state": {"method": "r²SCAN+rVV10", "program": "our DFT code", "energy_above_hull_meV_per_atom": 96, "magnetic_order": "ferromagnetic", "kind_of_order_is_decided_in_this_method": false}, "notes_on_the_results": {"notes": ["A run for this analysis departs from the ground state's: a moment differs by 0.60 μB. So one of the two isn't converged, or they are in different states. For that reason its figures, which follow, don't count as the crystal's values.", "Bader charges, in e, as each element's mean: Ba +0.84, Ca +0.98, Cu −1.73 and Al −0.08.", "The atoms' regions have mean volumes, in Å³, of: Ba 41.2, Ca 29.5, Cu 32.3 and Al 27.8.", "The remaining notes are on the crystal's structure and ground state.", "The magnetic order is undecided, since no order with opposed spins was tried. DFT often gives a metal weak moments that the real one lacks, so this one's may not be real."]}, "run_times": {"this_property": ["Our DFT code, r²SCAN+rVV10 single point with Bader charges, 2 runs (4 atoms, 1,728 k-points, spin-polarised): 1.9 to 2.2 min each on 16 vCPUs (Intel Xeon)."]}}